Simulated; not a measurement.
{"material": "amorphous SiO₂/largely crystalline HfO₂ with an oxide layer of 50% Ba and 50% Mg", "family": "dipole layers between amorphous silica and largely crystalline hafnia", "design": {"dopant": "Ba", "codopant": "Mg", "share": 50}, "added_cations_1e14_per_cm2": {"Ba": 3.63, "Mg": 3.63}, "method": "Learned potentials made this structure. NEP89 quenched the two films, and PET-MAD relaxed them, and then, with every mass set to 25 u, melted the middle of the stack at 5000 K, held it at 3200 K for 4.5 ps, cooled it to 1400 K in 9 ps and then to 100 K, and relaxed it. r²SCAN at 500 eV (PAW, Γ point, dipole correction) then relaxed it for up to 12 steps, towards 0.12 eV/Å. Atoms tagged 0 stayed where the potentials put them, and those tagged 2 moved as one body. The undoped stacks' and crystalline oxides' values were calculated beforehand in the DFT code, with the same PAW files. A threshold shift is the vacuum step of a blank, which is the same stack with a layer of HfO₂, less this stack's.", "check_against_measurements": "This method missed its check: for six elements, differences between mean shifts were 0.32 V off, where 0.25 was allowed and predicting no change gives 0.44. That supports a large change's direction, and not its size. The other quantities are unchecked. No measured shift was compared for Ba.", "limits": "There is no silicon channel, gate metal or fixed charge, and the layer was put at the interface by hand. The potentials have no explicit long-range electrostatics. PET-MAD's energies favour large dipoles more than r²SCAN's do, so it probably exaggerates differences between layers. The slab's free faces can set its gap. The melt's height is fixed by an assumed volume for each oxide, which the added thickness mostly repeats.", "note": "This is one small glass. Its step scatters from glass to glass by 0.6 to 1.2 V, depending on the layer, so only the mean of many is a prediction. A state's shares are as the DFT code divides it among the atoms, and another division would give other shares.", "zero_of_the_shifts": "The blank only adds HfO₂ to HfO₂, which should shift nothing, yet its vacuum step lies 0.26 ± 0.05 V from that of the stack with no layer, for an unknown cause. So the zero of these shifts is unsure by about that much, and those from the blank were mostly more negative than the measured ones.", "threshold_shift_of_all_cells_V": {"mean": -0.983, "standard_error": 0.074, "cells": 128, "mean_from_the_stack_with_no_layer": -0.718}, "r2SCAN": {"vacuum_step_hafnia_less_silica_eV": -0.224, "slab_gap_eV": 4.139, "highest_filled_state_shares": {"O": 0.95, "Si": 0.0, "Hf": 0.05, "Mg": 0.0, "Ba": 0.0}, "lowest_empty_state_shares": {"O": 0.66, "Si": 0.15, "Hf": 0.04, "Mg": 0.09, "Ba": 0.06}, "threshold_shift_V": -0.51, "largest_force_left_eV_per_angstrom": 0.437, "dopants": {"Ba": {"effective_coordination_number": 5.36, "oxygen_bond_angstrom": 2.698, "share_of_its_oxygens_on_Si": 0.5, "share_of_its_oxygens_on_Hf": 0.58}, "Mg": {"effective_coordination_number": 3.31, "oxygen_bond_angstrom": 1.953, "share_of_its_oxygens_on_Si": 0.67, "share_of_its_oxygens_on_Hf": 0.42}}, "Si_O_Si_bridges": 41, "oxygens_on_one_Si": 14, "O_O_bonds": 0}, "structure_from_the_learned_potentials": {"cell_angstrom": [10.5, 10.5, 29.0], "elements": "O O Si O O O O O O O Si O O O Si Si O O Si Si O O Si Si O O Si O Si Si O Si Si Si Si Si O Si Si O Si O Si O O O O O Si O O O O O O Si O O O O O O O Si O O Si O O O O O O Hf Hf Hf O O O Hf O O O O O Hf O O O Hf Hf Hf O O O Hf O O O O O Hf O O O O O O O Hf O O O O Hf O Hf O O Hf Hf O O O Hf O O O O O Hf O Hf Hf Hf Hf O Hf O O O Hf O Hf O Mg O Ba O Ba O Mg Mg O O O Ba O Mg Ba", "tags": "1010001011010010111101101000001110001111111110101111000010000010000101112211222121112211111212222121121221212212111112122111222222211112111222211111111111111111", "positions_angstrom": [[8.402, 8.723, 10.096], [10.096, 2.97, 6.129], [1.245, 9.66, 11.261], [10.276, 7.886, 8.252], [8.275, 9.634, 7.609], [0.673, 5.413, 7.371], [8.019, 4.251, 10.598], [6.567, 9.819, 5.464], [0.996, 6.309, 9.807], [0.915, 2.941, 13.717], [7.968, 6.648, 6.478], [9.214, 10.437, 15.934], [10.433, 0.871, 7.674], [6.603, 4.826, 8.47], [7.452, 6.779, 13.671], [10.237, 1.318, 6.119], [4.433, 4.642, 12.923], [0.732, 9.12, 14.99], [10.227, 9.215, 16.29], [1.519, 5.126, 10.746], [8.426, 7.992, 5.622], [3.974, 2.502, 11.173], [4.755, 3.104, 12.491], [3.906, 7.888, 8.028], [1.677, 0.386, 12.188], [9.047, 0.356, 5.495], [1.273, 0.52, 8.505], [5.052, 3.951, 6.649], [8.095, 9.594, 5.996], [8.754, 8.41, 8.561], [6.377, 3.0, 12.299], [4.001, 8.563, 11.102], [3.152, 2.723, 9.762], [2.573, 0.771, 5.965], [4.541, 2.48, 7.1], [5.128, 10.182, 6.129], [4.615, 9.933, 11.646], [0.015, 4.186, 13.18], [8.733, 8.901, 11.723], [8.91, 3.635, 13.035], [7.613, 4.134, 12.14], [8.426, 7.622, 12.647], [3.777, 6.121, 12.645], [2.48, 4.178, 9.824], [2.435, 5.777, 11.871], [2.347, 10.496, 7.4], [4.08, 2.244, 13.679], [4.578, 6.407, 7.879], [7.868, 3.768, 9.041], [0.351, 4.403, 11.574], [6.981, 5.499, 12.71], [7.353, 2.3, 8.865], [7.896, 7.128, 8.047], [5.435, 1.147, 6.811], [3.135, 2.264, 6.303], [9.962, 4.317, 7.092], [7.989, 10.242, 12.143], [4.354, 2.448, 8.706], [2.32, 7.533, 7.79], [6.473, 6.124, 6.121], [8.878, 5.3, 6.368], [1.109, 0.936, 5.284], [4.225, 8.518, 9.486], [0.96, 6.769, 8.265], [9.624, 3.639, 8.538], [4.681, 8.892, 7.015], [5.628, 5.337, 7.272], [1.949, 1.735, 9.356], [3.78, 10.468, 5.205], [10.353, 9.076, 11.848], [0.277, 5.391, 14.186], [0.981, 9.942, 9.671], [5.784, 5.668, 21.784], [7.039, 2.166, 23.365], [8.507, 3.837, 18.297], [5.636, 2.206, 19.703], [8.507, 5.67, 21.971], [5.785, 2.167, 21.783], [5.747, 0.417, 23.74], [3.581, 7.436, 18.472], [5.745, 7.423, 23.74], [7.15, 7.445, 19.866], [4.557, 2.476, 18.076], [7.493, 2.846, 16.864], [0.492, 3.919, 23.732], [9.623, 7.418, 22.258], [2.394, 8.512, 11.421], [9.918, 5.369, 17.832], [9.777, 3.959, 20.099], [2.574, 8.317, 14.819], [7.767, 0.769, 17.146], [7.041, 9.165, 23.365], [9.828, 0.365, 20.217], [3.259, 2.169, 21.98], [5.788, 9.164, 21.782], [9.622, 3.918, 22.257], [0.493, 0.418, 23.733], [3.117, 3.855, 16.272], [8.509, 9.168, 21.972], [7.048, 3.774, 19.673], [6.238, 7.68, 14.192], [4.371, 7.421, 22.27], [2.986, 8.136, 16.631], [8.189, 7.417, 23.788], [2.934, 3.919, 23.792], [4.637, 7.188, 20.192], [5.746, 3.921, 23.74], [6.975, 0.846, 19.035], [8.186, 3.918, 23.784], [1.784, 9.167, 23.365], [1.686, 3.624, 19.28], [0.492, 7.418, 23.733], [7.406, 5.706, 17.999], [5.005, 8.924, 18.2], [6.017, 5.675, 19.673], [6.305, 0.244, 16.012], [0.396, 2.048, 19.643], [0.535, 5.662, 21.776], [7.876, 9.228, 18.168], [1.785, 5.666, 23.364], [7.041, 5.668, 23.365], [2.25, 8.236, 19.621], [4.767, 0.393, 20.179], [4.747, 5.662, 18.024], [9.622, 0.419, 22.259], [3.257, 9.171, 21.98], [2.933, 0.419, 23.795], [3.258, 5.67, 21.978], [0.532, 2.166, 21.778], [8.188, 0.417, 23.787], [4.373, 0.419, 22.271], [1.801, 0.676, 19.336], [8.561, 7.358, 18.376], [0.775, 9.474, 19.623], [6.254, 9.382, 19.601], [4.374, 3.921, 22.268], [2.179, 5.897, 18.379], [3.338, 4.113, 18.198], [4.52, 4.043, 20.143], [0.534, 9.164, 21.778], [8.505, 2.168, 21.971], [1.786, 2.168, 23.364], [2.931, 7.419, 23.793], [0.616, 5.492, 19.522], [3.792, 9.786, 14.43], [5.772, 9.433, 14.724], [9.617, 2.13, 18.116], [5.914, 4.755, 15.798], [9.551, 7.755, 16.527], [3.56, 0.329, 17.281], [10.017, 7.356, 19.828], [3.497, 0.501, 12.872], [2.586, 3.431, 14.529], [8.076, 6.006, 14.936], [4.609, 7.195, 11.761], [0.508, 9.534, 17.65], [9.885, 0.874, 13.58], [3.382, 6.654, 14.097], [9.813, 5.986, 15.725], [6.494, 0.419, 9.985]]}, "structure_after_r2SCAN": {"cell_angstrom": [10.5, 10.5, 29.0], "elements": "O O Si O O O O O O O Si O O O Si Si O O Si Si O O Si Si O O Si O Si Si O Si Si Si Si Si O Si Si O Si O Si O O O O O Si O O O O O O Si O O O O O O O Si O O Si O O O O O O Hf Hf Hf O O O Hf O O O O O Hf O O O Hf Hf Hf O O O Hf O O O O O Hf O O O O O O O Hf O O O O Hf O Hf O O Hf Hf O O O Hf O O O O O Hf O Hf Hf Hf Hf O Hf O O O Hf O Hf O Mg O Ba O Ba O Mg Mg O O O Ba O Mg Ba", "tags": "1010001011010010111101101000001110001111111110101111000010000010000101112211222121112211111212222121121221212212111112122111222222211112111222211111111111111111", "positions_angstrom": [[8.392, 8.743, 10.082], [10.096, 2.97, 6.129], [1.223, 9.683, 11.266], [10.276, 7.886, 8.252], [8.275, 9.634, 7.609], [0.673, 5.413, 7.371], [7.97, 4.063, 10.548], [6.567, 9.819, 5.464], [1.01, 6.306, 9.8], [0.852, 2.983, 13.683], [7.968, 6.648, 6.478], [9.375, 10.56, 15.913], [10.433, 0.871, 7.674], [6.603, 4.826, 8.47], [7.386, 6.74, 13.527], [10.237, 1.318, 6.119], [4.416, 4.66, 12.81], [0.721, 9.064, 14.947], [10.097, 9.137, 16.135], [1.496, 5.116, 10.749], [8.426, 7.992, 5.622], [3.959, 2.434, 11.173], [4.702, 3.106, 12.487], [3.906, 7.888, 8.028], [1.658, 0.423, 12.169], [9.047, 0.356, 5.495], [1.273, 0.52, 8.505], [5.052, 3.951, 6.649], [8.095, 9.594, 5.996], [8.754, 8.41, 8.561], [6.323, 2.962, 12.313], [3.967, 8.578, 11.084], [3.15, 2.714, 9.766], [2.573, 0.771, 5.965], [4.541, 2.48, 7.1], [5.128, 10.182, 6.129], [4.595, 9.941, 11.624], [-0.06, 4.2, 13.105], [8.711, 8.884, 11.714], [8.849, 3.62, 12.977], [7.548, 4.095, 12.086], [8.454, 7.553, 12.568], [3.735, 6.129, 12.602], [2.512, 4.183, 9.868], [2.338, 5.77, 11.93], [2.347, 10.496, 7.4], [3.991, 2.308, 13.692], [4.578, 6.407, 7.879], [7.853, 3.71, 8.968], [0.293, 4.366, 11.495], [6.925, 5.516, 12.483], [7.34, 2.264, 8.657], [7.896, 7.128, 8.047], [5.435, 1.147, 6.811], [3.135, 2.264, 6.303], [9.962, 4.317, 7.092], [7.93, 10.198, 12.157], [4.354, 2.448, 8.706], [2.32, 7.533, 7.79], [6.473, 6.124, 6.121], [8.878, 5.3, 6.368], [1.109, 0.936, 5.284], [4.183, 8.56, 9.467], [0.96, 6.769, 8.265], [9.624, 3.639, 8.538], [4.681, 8.892, 7.015], [5.628, 5.337, 7.272], [1.936, 1.755, 9.332], [3.78, 10.468, 5.205], [10.321, 9.128, 11.84], [0.172, 5.445, 14.058], [0.988, 9.946, 9.668], [5.861, 5.758, 21.647], [7.116, 2.256, 23.228], [8.515, 4.002, 18.144], [5.65, 2.325, 19.564], [8.584, 5.76, 21.833], [5.862, 2.257, 21.646], [5.824, 0.507, 23.603], [3.676, 7.593, 18.353], [5.822, 7.513, 23.602], [7.258, 7.57, 19.709], [4.571, 2.624, 17.925], [7.514, 2.987, 16.724], [0.569, 4.009, 23.594], [9.701, 7.508, 22.121], [2.366, 8.531, 11.443], [9.985, 5.548, 17.682], [9.767, 4.046, 19.945], [2.587, 8.351, 14.731], [7.852, 0.91, 17.035], [7.118, 9.255, 23.228], [9.883, 0.451, 20.08], [3.337, 2.259, 21.842], [5.865, 9.254, 21.644], [9.699, 4.008, 22.12], [0.57, 0.508, 23.595], [3.051, 4.081, 16.216], [8.586, 9.258, 21.834], [7.06, 3.896, 19.5], [6.224, 7.715, 14.011], [4.448, 7.511, 22.132], [2.992, 8.175, 16.525], [8.266, 7.507, 23.651], [3.011, 4.009, 23.654], [4.731, 7.346, 20.06], [5.823, 4.011, 23.603], [6.978, 0.983, 18.873], [8.264, 4.008, 23.646], [1.861, 9.257, 23.228], [1.668, 3.715, 19.122], [0.569, 7.508, 23.595], [7.485, 5.858, 17.866], [5.169, 8.99, 17.979], [6.102, 5.819, 19.526], [6.471, 0.345, 15.807], [0.373, 2.129, 19.445], [0.612, 5.752, 21.638], [7.943, 9.403, 18.08], [1.862, 5.756, 23.227], [7.118, 5.758, 23.228], [2.531, 8.813, 19.313], [4.794, 0.494, 20.012], [4.805, 5.779, 17.908], [9.7, 0.509, 22.122], [3.334, 9.261, 21.842], [3.01, 0.509, 23.657], [3.335, 5.76, 21.841], [0.609, 2.256, 21.64], [8.266, 0.507, 23.65], [4.45, 0.509, 22.133], [1.585, 0.747, 18.766], [8.676, 7.549, 18.218], [0.752, 9.504, 19.475], [6.313, 9.486, 19.455], [4.451, 4.011, 22.131], [2.286, 6.09, 18.573], [3.354, 4.262, 18.145], [4.553, 4.146, 20.016], [0.611, 9.254, 21.64], [8.582, 2.258, 21.834], [1.863, 2.258, 23.226], [3.009, 7.509, 23.655], [0.608, 5.571, 19.43], [3.813, 9.827, 14.39], [5.83, 9.466, 14.634], [9.582, 2.242, 17.951], [5.833, 4.707, 15.718], [9.15, 7.831, 16.116], [3.657, 0.402, 17.198], [10.1, 7.457, 19.784], [3.477, 0.535, 12.853], [2.494, 3.524, 14.523], [7.93, 5.853, 14.749], [4.543, 7.167, 11.658], [0.138, 8.968, 17.653], [9.833, 0.919, 13.527], [3.411, 6.674, 14.061], [9.649, 6.035, 15.559], [6.489, 0.476, 10.027]]}, "run_times": ["melt and quench of 2 cells with the learned potential PET-MAD, 64 runs (160 atoms): 2,010 to 4,848 s each on 4 vCPUs (AMD EPYC, Intel Xeon).", "r²SCAN relaxation, 128 runs (160 atoms): 110 to 1,041 s each on 16 vCPUs (AMD EPYC, Intel Xeon).", "HSE06 single point, 4 runs (160 atoms): 398 to 559 s each on 16 vCPUs (AMD EPYC)."]}